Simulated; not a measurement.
{"formula": "Co3RhSe8", "space_group": "C2/m", "property": "magnetic ground state among collinear orders", "method": {"name": "r²SCAN+rVV10", "program": "dft", "known_error": "On metals of V to Ni other than oxides and halides in our tests, it told rightly whether a magnet has a net moment or is an antiferromagnet in 82 of 96, made strong magnets' net moments 14% too large on average, and gave moments to 13 of 22 that have no magnetic order. Its competing phases and elements may have used any of our builds. Put on one zero, their energies agreed within 0.13 meV per atom in nine of ten, but about one magnetic run in fifty ended in another state."}, "values": {"magnetic_order": "none", "kind_of_order_is_decided_in_this_method": true, "net_moment_μB_per_formula_unit": 0.0}, "structure": {"cell": {"a": 10.276, "b": 7.004, "c": 7.948, "beta": 130.32}, "sites": [["Co", "2a", 0, 0, 0], ["Co", "4f", 0.25, 0.25, 0.5], ["Rh", "2b", 0, 0.5, 0], ["Se", "4i", 0.0468, 0, 0.3335], ["Se", "4i", 0.4514, 0, 0.6547], ["Se", "8j", 0.2114, 0.2411, 0.1727]], "relaxed_in": "r²SCAN+rVV10", "starting_structure": "a calculated one from the Alexandria database"}, "ground_state": {"method": "r²SCAN+rVV10", "program": "dft", "energy_above_hull_meV_per_atom": 68}, "notes_on_the_results": {"notes": ["No lower state came from starting with parallel or opposed spins."]}}